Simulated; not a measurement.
{"series": "On fluorinated β-Ga₂O₃(010), with 11.6 F per nm², M(CH₃)₃ hands one CH₃ to one Ga atom, and leaves with one of the surface's halogen atoms", "what_changes": "the central atom M", "about": "These values are gathered from the members' own records, and the series may have further members that aren't given here. A pair of members is compared in the methods that have both. The methods disagree on it if two put it in opposite orders, each by more than any stated margin, and it's otherwise too close to tell if one is within that margin. Signs are counted likewise. A percentage is null where the mean size is within the margin. Agreement between methods doesn't show that they're right.", "quantities": [{"quantity": "the largest rise on the whole way from the reactants to the products, any desorption included, in eV", "methods_and_checks": ["A model of a step in thermal atomic layer etching. Materials and reagents are varied systematically, so this pair needn't be a known or workable etch. A star marks what is bound to the surface. Each gas is the one written molecule, though some would condense or form dimers, as those of Al and Ga do strongly. Plane-wave PAW DFT on slabs in the DFT code, with no zero-point terms. A learned potential proposed the structures, r²SCAN+rVV10 converged them, and any other method is a single point on those. This sort missed our check against the temperatures at which chlorosilanes begin to exchange Cl for F on fluoride powders, which tests only an order. Over 14 cases, the path's highest point over the free reagent in r²SCAN+rVV10 put 16 of 22 like pairs (73%) in the measured order, where the mark was 75% and chance gives 50%. No other reagent or sort of surface was tested. Si(CH₃)₄, which doesn't react, lay above SiCl₄ on 5 of the 5 fluorides that have both values, where the mark was 5 of 6. No single step's measured barrier was found. RPBE has no dispersion term, so can put a state that dispersion binds, as it does a large adsorbed molecule, far too high. The methods' agreement is therefore also counted without it. A search with twice the effort and another seed led DFT to a highest saddle or a product over 0.1 eV lower in 8 of 28 repeated cases (by up to 1.19 eV), and to another sort of outcome in 3. On bare oxides alone, it found a lower one in 4 of 7. "], "members": [{"member": "Al", "note": "F* + Al(CH₃)₃ → CH₃* + AlF(CH₃)₂. Al goes to a bridging F that isn't bonded to that Ga atom. The path starts with the metal atom's site already opened, whose barrier is unknown. In r²SCAN+rVV10 this path's own products lie 1.1 eV above the saddle. Its path's highest saddle is another motion's. It's on the prepared surface, which can rebuild to a lower form. In r²SCAN+rVV10 it is the leaving molecule's desorption (with any later settling of the surface), after the exchange, from the most strongly bound state that a separate search found, into which no path was calculated. Along the path alone it's 1.81 eV. Its own record lists a doubt. DFT also found a path with no barrier, whose end or products lie higher.", "r²SCAN+rVV10": 2.54, "HSE06-D3(BJ)": 2.2, "rev-vdW-DF2": 1.91, "RPBE": 0.57, "ωB97M-V": 2.47}, {"member": "B", "note": "F* + B(CH₃)₃ → CH₃* + BF(CH₃)₂. B goes to a bridging F of the same Ga atom. It's on the prepared surface, which can rebuild to a lower form.", "r²SCAN+rVV10": 1.2, "HSE06-D3(BJ)": 0.99, "rev-vdW-DF2": 0.83, "RPBE": 1.06, "ωB97M-V": 1.16}, {"member": "Ga", "note": "F* + Ga(CH₃)₃ → CH₃* + GaF(CH₃)₂. Ga goes to a terminal F that isn't bonded to that Ga atom. It's on the prepared surface, which can rebuild to a lower form. Its path ends far above the lowest product."}], "agreement": {"margin": 0.03, "all methods but RPBE": {"on_each_member's_sign": {"agree": 2, "disagree": 0}, "on_each_pair's_order": {"agree": 1, "disagree": 0}}, "all methods": {"on_each_member's_sign": {"agree": 2, "disagree": 0}, "on_each_pair's_order": {"agree": 0, "disagree": 1}}, "HSE06-D3(BJ) against r²SCAN+rVV10": {"on_each_member's_sign": {"agree": 2, "disagree": 0}, "on_each_pair's_order": {"agree": 1, "disagree": 0}, "mean_difference": -0.275, "mean_absolute_difference_as_percent_of_the_mean_size": 14.7, "mean_absolute_difference_in_changes_between_members_as_percent_of_their_mean_size": 9.7}, "rev-vdW-DF2 against r²SCAN+rVV10": {"on_each_member's_sign": {"agree": 2, "disagree": 0}, "on_each_pair's_order": {"agree": 1, "disagree": 0}, "mean_difference": -0.5, "mean_absolute_difference_as_percent_of_the_mean_size": 26.7, "mean_absolute_difference_in_changes_between_members_as_percent_of_their_mean_size": 19.4}, "ωB97M-V against r²SCAN+rVV10": {"on_each_member's_sign": {"agree": 2, "disagree": 0}, "on_each_pair's_order": {"agree": 1, "disagree": 0}, "mean_difference": -0.055, "mean_absolute_difference_as_percent_of_the_mean_size": 2.9, "mean_absolute_difference_in_changes_between_members_as_percent_of_their_mean_size": 2.2}, "RPBE against r²SCAN+rVV10": {"on_each_member's_sign": {"agree": 2, "disagree": 0}, "on_each_pair's_order": {"agree": 0, "disagree": 1}, "mean_difference": -1.06, "mean_absolute_difference_as_percent_of_the_mean_size": 56.4, "mean_absolute_difference_in_changes_between_members_as_percent_of_their_mean_size": 136.6}}}, {"quantity": "the adsorption energy, in eV", "methods_and_checks": ["A model of a step in thermal atomic layer etching. Materials and reagents are varied systematically, so this pair needn't be a known or workable etch. A star marks what is bound to the surface. Each gas is the one written molecule, though some would condense or form dimers, as those of Al and Ga do strongly. Plane-wave PAW DFT on slabs in the DFT code, with no zero-point terms. A learned potential proposed the structures, r²SCAN+rVV10 converged them, and any other method is a single point on those. This sort missed our check against the temperatures at which chlorosilanes begin to exchange Cl for F on fluoride powders, which tests only an order. Over 14 cases, the path's highest point over the free reagent in r²SCAN+rVV10 put 16 of 22 like pairs (73%) in the measured order, where the mark was 75% and chance gives 50%. No other reagent or sort of surface was tested. Si(CH₃)₄, which doesn't react, lay above SiCl₄ on 5 of the 5 fluorides that have both values, where the mark was 5 of 6. No single step's measured barrier was found. RPBE has no dispersion term, so can put a state that dispersion binds, as it does a large adsorbed molecule, far too high. The methods' agreement is therefore also counted without it. A search with twice the effort and another seed led DFT to a highest saddle or a product over 0.1 eV lower in 8 of 28 repeated cases (by up to 1.19 eV), and to another sort of outcome in 3. On bare oxides alone, it found a lower one in 4 of 7. "], "members": [{"member": "Al", "note": "F* + Al(CH₃)₃ → CH₃* + AlF(CH₃)₂. The gas is bound as an adduct, by its Al to the surface's F. A ligand has all but passed to the surface. It's on the prepared surface, which can rebuild to a lower form. Its own record lists a doubt.", "r²SCAN+rVV10": -2.4, "HSE06-D3(BJ)": -2.41, "rev-vdW-DF2": -2.13, "RPBE": -1.32, "ωB97M-V": -2.32}, {"member": "B", "note": "F* + B(CH₃)₃ → CH₃* + BF(CH₃)₂. The gas is bound as an adduct, by its B to the surface's F. It's on the prepared surface, which can rebuild to a lower form.", "r²SCAN+rVV10": -0.62, "HSE06-D3(BJ)": -0.49, "rev-vdW-DF2": -0.4, "RPBE": 0.63, "ωB97M-V": -0.56}, {"member": "Ga", "note": "F* + Ga(CH₃)₃ → CH₃* + GaF(CH₃)₂. The gas is bound as an adduct, by its Ga to the surface's F. A ligand has all but passed to the surface. It's on the prepared surface, which can rebuild to a lower form. Its own record lists a doubt.", "r²SCAN+rVV10": -1.36, "HSE06-D3(BJ)": -1.21, "rev-vdW-DF2": -1.11, "RPBE": 0.08, "ωB97M-V": -1.28}], "agreement": {"margin": 0.03, "all methods but RPBE": {"on_each_member's_sign": {"agree": 3, "disagree": 0}, "on_each_pair's_order": {"agree": 3, "disagree": 0}}, "all methods": {"on_each_member's_sign": {"agree": 1, "disagree": 2}, "on_each_pair's_order": {"agree": 3, "disagree": 0}}, "HSE06-D3(BJ) against r²SCAN+rVV10": {"on_each_member's_sign": {"agree": 3, "disagree": 0}, "on_each_pair's_order": {"agree": 3, "disagree": 0}, "mean_difference": 0.09, "mean_absolute_difference_as_percent_of_the_mean_size": 6.6, "mean_absolute_difference_in_changes_between_members_as_percent_of_their_mean_size": 9.0}, "rev-vdW-DF2 against r²SCAN+rVV10": {"on_each_member's_sign": {"agree": 3, "disagree": 0}, "on_each_pair's_order": {"agree": 3, "disagree": 0}, "mean_difference": 0.247, "mean_absolute_difference_as_percent_of_the_mean_size": 16.9, "mean_absolute_difference_in_changes_between_members_as_percent_of_their_mean_size": 2.8}, "ωB97M-V against r²SCAN+rVV10": {"on_each_member's_sign": {"agree": 3, "disagree": 0}, "on_each_pair's_order": {"agree": 3, "disagree": 0}, "mean_difference": 0.0733, "mean_absolute_difference_as_percent_of_the_mean_size": 5.0, "mean_absolute_difference_in_changes_between_members_as_percent_of_their_mean_size": 1.1}, "RPBE against r²SCAN+rVV10": {"on_each_member's_sign": {"agree": 1, "disagree": 2}, "on_each_pair's_order": {"agree": 3, "disagree": 0}, "mean_difference": 1.26, "mean_absolute_difference_as_percent_of_the_mean_size": 86.1, "mean_absolute_difference_in_changes_between_members_as_percent_of_their_mean_size": 20.2}}}, {"quantity": "the reaction energy, in eV", "methods_and_checks": ["A model of a step in thermal atomic layer etching. Materials and reagents are varied systematically, so this pair needn't be a known or workable etch. A star marks what is bound to the surface. Each gas is the one written molecule, though some would condense or form dimers, as those of Al and Ga do strongly. Plane-wave PAW DFT on slabs in the DFT code, with no zero-point terms. A learned potential proposed the structures, r²SCAN+rVV10 converged them, and any other method is a single point on those. This sort missed our check against the temperatures at which chlorosilanes begin to exchange Cl for F on fluoride powders, which tests only an order. Over 14 cases, the path's highest point over the free reagent in r²SCAN+rVV10 put 16 of 22 like pairs (73%) in the measured order, where the mark was 75% and chance gives 50%. No other reagent or sort of surface was tested. Si(CH₃)₄, which doesn't react, lay above SiCl₄ on 5 of the 5 fluorides that have both values, where the mark was 5 of 6. No single step's measured barrier was found. RPBE has no dispersion term, so can put a state that dispersion binds, as it does a large adsorbed molecule, far too high. The methods' agreement is therefore also counted without it. A search with twice the effort and another seed led DFT to a highest saddle or a product over 0.1 eV lower in 8 of 28 repeated cases (by up to 1.19 eV), and to another sort of outcome in 3. On bare oxides alone, it found a lower one in 4 of 7. "], "members": [{"member": "Al", "note": "F* + Al(CH₃)₃ → CH₃* + AlF(CH₃)₂. It's on the prepared surface, which can rebuild to a lower form. Its own record lists a doubt.", "r²SCAN+rVV10": -1.12, "HSE06-D3(BJ)": -1.35, "rev-vdW-DF2": -1.34, "RPBE": -1.49, "ωB97M-V": -1.11}, {"member": "B", "note": "F* + B(CH₃)₃ → CH₃* + BF(CH₃)₂. It's on the prepared surface, which can rebuild to a lower form. The surface after is in the lowest form that was found with the ligand on that atom, and not the path's own. In that form, 3 of the surface's own F have gone to new sites, and that state's energy includes this, on which the methods can differ much.", "r²SCAN+rVV10": -0.59, "rev-vdW-DF2": -0.81, "RPBE": -1.0, "HSE06-D3(BJ)": -0.86, "ωB97M-V": -0.6}, {"member": "Ga", "note": "F* + Ga(CH₃)₃ → CH₃* + GaF(CH₃)₂. It's on the prepared surface, which can rebuild to a lower form. The surface after is in the lowest form that was found with the ligand on that atom, and not the path's own. In that form, 3 of the surface's own F have gone to new sites, and that state's energy includes this, on which the methods can differ much. Its own record lists a doubt.", "r²SCAN+rVV10": -0.35, "rev-vdW-DF2": -0.6, "RPBE": -0.78, "HSE06-D3(BJ)": -0.59, "ωB97M-V": -0.32}], "agreement": {"margin": 0.03, "all methods but RPBE": {"on_each_member's_sign": {"agree": 3, "disagree": 0}, "on_each_pair's_order": {"agree": 3, "disagree": 0}}, "all methods": {"on_each_member's_sign": {"agree": 3, "disagree": 0}, "on_each_pair's_order": {"agree": 3, "disagree": 0}}, "HSE06-D3(BJ) against r²SCAN+rVV10": {"on_each_member's_sign": {"agree": 3, "disagree": 0}, "on_each_pair's_order": {"agree": 3, "disagree": 0}, "mean_difference": -0.247, "mean_absolute_difference_as_percent_of_the_mean_size": 35.9, "mean_absolute_difference_in_changes_between_members_as_percent_of_their_mean_size": 5.2}, "rev-vdW-DF2 against r²SCAN+rVV10": {"on_each_member's_sign": {"agree": 3, "disagree": 0}, "on_each_pair's_order": {"agree": 3, "disagree": 0}, "mean_difference": -0.23, "mean_absolute_difference_as_percent_of_the_mean_size": 33.5, "mean_absolute_difference_in_changes_between_members_as_percent_of_their_mean_size": 3.9}, "ωB97M-V against r²SCAN+rVV10": {"on_each_member's_sign": {"agree": 3, "disagree": 0}, "on_each_pair's_order": {"agree": 3, "disagree": 0}, "mean_difference": 0.01, "mean_absolute_difference_as_percent_of_the_mean_size": 2.4, "mean_absolute_difference_in_changes_between_members_as_percent_of_their_mean_size": 5.2}, "RPBE against r²SCAN+rVV10": {"on_each_member's_sign": {"agree": 3, "disagree": 0}, "on_each_pair's_order": {"agree": 3, "disagree": 0}, "mean_difference": -0.403, "mean_absolute_difference_as_percent_of_the_mean_size": 58.7, "mean_absolute_difference_in_changes_between_members_as_percent_of_their_mean_size": 7.8}}}]}